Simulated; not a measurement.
{"formula": "Sr3InP", "space_group": "C2/m", "property": "relaxed structure and formation energy", "method": {"name": "r²SCAN+rVV10", "program": "dft"}, "notes": ["The hull is built from a list of measured and predicted phases of these elements, in the same method. Most of those were relaxed by a learned potential and then loosely by DFT, which in a few left the potential's cell as it was.", "The states at the Fermi level are averaged over about 0.1 eV.", "A label such as Sr1 counts that element's sites, in the structure's order.", "The formation energy is relative to fcc Sr (ferromagnetic in r²SCAN+rVV10, unlike the real metal; the moments lower that metal by about 8 meV per Sr atom), fcc In and black P (measured enthalpies usually start from red P or else from white P, which lies higher).", "Our list of phases has no other structure of this formula, so none was compared."], "values": {"formation_energy_eV_per_atom": -0.815, "energy_above_hull_meV_per_atom": 70, "cohesive_energy_eV_per_atom": 3.22, "band_gap_eV": 0.0, "states_at_fermi_level_per_eV_per_atom": 0.33, "unenhanced_sommerfeld_coefficient_mJ_per_K2_per_mol_of_atoms": 0.78, "density_g_per_cm3": 3.69, "volume_Å3_per_atom": 36.77, "magnetic_order": "none", "dimensions_of_bonding": 3, "is_polar": false, "nearest_neighbours_Å": {"In–In": 2.88, "Sr–P": 2.95}, "neighbours": {"Sr1": "2 P at 2.95 Å (95° apart) and 2 In at 3.65 Å", "Sr2": "1 P at 2.97 Å and 3 In (1 at 3.44 and 2 at 3.56 Å)", "Sr3": "3 P (1 at 3.00 and 2 at 3.01 Å) [SrP₃, with angles of 89 and 167°]", "In": "1 In at 2.88 Å and 5 Sr (1 at 3.44, 2 at 3.56 and 2 at 3.65 Å)", "P": "6 Sr at 2.95 to 3.01 Å [PSr₆ octahedron, angles 84 to 96°]"}, "shortest_distances_of_other_pairs_Å": {"Sr–Sr": 3.8}, "lowest_mixture_of_other_formulas": [{"formula": "Sr5P3", "space_group": "P6_3/mcm", "share_of_atoms": 0.533, "formation_energy_eV_per_atom": -1.217, "structure_is_by_analogy": true}, {"formula": "Sr3In2", "space_group": "C2/c", "share_of_atoms": 0.333, "formation_energy_eV_per_atom": -0.484, "structure_is_by_analogy": true}, {"formula": "SrIn", "space_group": "Fdd2", "share_of_atoms": 0.133, "formation_energy_eV_per_atom": -0.564, "structure_is_from": "the Materials Project"}], "energy_above_that_mixture_meV_per_atom": 70}, "structure": {"cell": {"a": 13.725, "b": 5.977, "c": 9.32, "beta": 105.85}, "sites": [["Sr", "4i", 0.08, 0, 0.2137], ["Sr", "4i", 0.1821, 0, 0.6362], ["Sr", "4i", 0.3593, 0, 0.1025], ["In", "4i", 0.4136, 0, 0.5592], ["P", "4i", 0.1394, 0, 0.9322]], "relaxed_in": "r²SCAN+rVV10", "before_relaxation": {"source": "a calculated one from the Alexandria database", "space_group": "C2/m", "cell": {"a": 13.805, "b": 6.009, "c": 9.431, "beta": 105.32}, "sites": [["Sr", "4i", 0.0799, 0, 0.2109], ["Sr", "4i", 0.1797, 0, 0.6342], ["Sr", "4i", 0.3575, 0, 0.0964], ["In", "4i", 0.4147, 0, 0.5648], ["P", "4i", 0.1389, 0, 0.9296]]}}, "notes_on_the_results": {"notes": ["DFT reaches this structure both by itself and after a learned potential has taken the relaxation's first steps. No distortion of lower symmetry was looked for, except any that an order of spins or orbitals brings, so the crystal may be unstable against one.", "Through its 2 P, Sr1 shares an edge with 1 Sr, and corners with 8 Sr (Sr–P–Sr 89 to 176°). Through its 1 P, Sr2 shares corners with 5 Sr (Sr–P–Sr 84 to 176°). Through its 3 P, Sr3 shares edges with 2 Sr, and corners with 11 Sr (Sr–P–Sr 84 to 176°). That count leaves out In.", "No moments survive from a start with parallel spins."], "on_the_method": {"known_error": "On compounds with a large volume per atom in our tests, it missed measured formation enthalpies by 0.06 eV per atom and volumes by 1.7% on average. Its competing phases and elements may have used any of our builds. Put on one zero, their energies agreed within 0.13 meV per atom in nine of ten, but about one magnetic run in fifty ended in another state."}}, "run_times": {"relaxation_and_ground_state": ["The learned potential PET-MAD, first guess at the structure, which DFT may not use (10 atoms): 11 s on 4 vCPUs (AMD EPYC).", "r²SCAN+rVV10 single point, 3 runs (10 atoms): from 14 s (100 k-points, light settings) to 47 s (30 k-points, spin-polarised) on 4 vCPUs (AMD EPYC), summing to 95 s.", "r²SCAN+rVV10 single point (10 atoms, 100 k-points, spin-polarised, light settings): 11 s on 16 vCPUs (AMD EPYC).", "r²SCAN+rVV10 relaxation, 3 runs (10 atoms): from 10 s (50 k-points, 4 steps) to 19 s (108 k-points, 7 steps) on 16 vCPUs (AMD EPYC), summing to 42 s.", "r²SCAN+rVV10 single point with band energies (10 atoms, 162 k-points, bands at 164 k-points): 15 s on 16 vCPUs (AMD EPYC).", "Together these used 25 vCPU-minutes."]}}